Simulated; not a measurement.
{"formula": "CdThBr6", "space_group": "R-3", "property": "spin–orbit splittings at the band edges", "method": {"name": "r²SCAN with spin–orbit coupling", "program": "dft", "known_error": "In our tests on 11 semiconductors with no atom heavier than tellurium, r²SCAN's split-off energies were typically 5% under the measured ones (in Carrier and Wei, arXiv:cond-mat/0403409), while its gaps are usually too narrow, and its spin splittings have had only one test against measurement (Sakano et al., arXiv:1205.3005)."}, "notes": ["The bands, and so the gap, were made self-consistent with spin–orbit coupling, with no atom moved.", "The crystal has an inversion, which with time reversal keeps every level twofold, so no band's spins are split.", "Coordinates of k are in the reciprocal axes of the conventional cell.", "The remaining notes are on the crystal's structure and ground state.", "The gap of a halide in r²SCAN+rVV10 is typically 25 to 35% too narrow, by our tests."], "structure": {"cell": {"a": 6.838, "c": 19.211}, "sites": [["Cd", "3a", 0, 0, 0], ["Th", "3b", 0, 0, 0.5], ["Br", "18f", 0.0046, 0.3276, 0.7485]], "relaxed_in": "r²SCAN+rVV10", "starting_structure": "a calculated one from the Alexandria database"}, "values": {"r²SCAN_gap_without_the_coupling_eV": 3.52, "r²SCAN_gap_with_the_coupling_eV": 3.45, "valence_top_at": "near k = (0.19, −0.1, 0.02)", "conduction_bottom_at": "zone-boundary point k = (0, 0.5, 1)", "valence_spin_splitting_meV": 0, "valence_spin_splitting_coefficient_α_eV_Å": 0, "conduction_spin_splitting_meV": 0, "conduction_spin_splitting_coefficient_α_eV_Å": 0}, "ground_state": {"method": "r²SCAN+rVV10", "program": "dft", "energy_above_hull_meV_per_atom": 68, "magnetic_order": "none"}, "notes_on_the_results": {"notes": ["Without the coupling, neither edge is a threefold level that lies clear of the other bands, so no split-off energy is given."]}, "run_times": {"this_property": ["r²SCAN single point, 2 runs (8 atoms): 8 s (50 k-points) and 13 s (196 k-points) on 4 vCPUs (Intel Xeon).", "r²SCAN single point with band energies, 3 runs (8 atoms, 50 k-points): from 9 s (bands at 22 k-points) to 18 s (bands at 42 k-points) on 4 vCPUs (Intel Xeon), summing to 36 s.", "r²SCAN+SOC single point with band energies (8 atoms, 50 k-points, with a search for the band edges over many further k-points): 9 s on 16 vCPUs (Intel Xeon).", "Together these used 6.2 vCPU-minutes."]}}